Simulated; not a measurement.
{"formula": "Bi3InTe6", "space_group": "R3m", "property": "effective masses", "method": {"name": "r²SCAN+rVV10 without spin–orbit coupling or phonons, as the bare bands' conductivity masses, averaged over each edge's carriers at 300 K", "program": "The DFT code and BoltzTraP2 26.3.1", "known_error": "In our tests on two lead chalcogenides, of whose gaps spin–orbit coupling takes much, masses without it were about four times the measured ones or more."}, "notes": ["A carrier's mass is the harmonic mean over directions.", "The distance to the next band is the least at one k-point, among the states within 0.1 eV of the edge.", "Coordinates of k are in the reciprocal axes of the conventional cell.", "The remaining notes are on the crystal's structure and ground state.", "Without spin–orbit coupling, the gap in r²SCAN+rVV10 of a compound of Pb, Bi or Po can be far wider than the real one, as it is in PbTe and Bi₂Te₃.", "With spin–orbit coupling a gap in r²SCAN+rVV10 is usually too narrow, so it needn't be nearer the real one than the gap without."], "caution": "Some of these results are doubtful; see the notes after them.", "values": {"electron_mass_mₑ": 0.21, "electron_masses_by_direction_mₑ": {"in the ab plane": 0.22, "along c": 0.2}, "electron_density_of_states_mass_mₑ": 0.48, "effective_density_of_conduction_states_at_300_K_per_cm3": 8.3e+18, "conduction_bottom_at": "zone-boundary point k = (0.5, 0, 0.5)", "distance_to_the_next_conduction_band_eV": 1.01, "hole_mass_mₑ": 0.53, "hole_masses_by_direction_mₑ": {"in the ab plane": 0.43, "along c": 1.0}, "hole_density_of_states_mass_mₑ": 0.51, "effective_density_of_valence_states_at_300_K_per_cm3": 9.1e+18, "valence_top_at": "zone-boundary point k = (0, 0, 1.5)", "distance_to_the_next_valence_band_eV": 0.21}, "structure": {"cell": {"a": 4.355, "c": 62.169}, "sites": [["Bi", "3a", 0, 0, 0], ["Bi", "3a", 0, 0, 0.1032], ["Bi", "3a", 0, 0, 0.5028], ["In", "3a", 0, 0, 0.6027], ["Te", "3a", 0, 0, 0.1972], ["Te", "3a", 0, 0, 0.3001], ["Te", "3a", 0, 0, 0.4086], ["Te", "3a", 0, 0, 0.6944], ["Te", "3a", 0, 0, 0.8028], ["Te", "3a", 0, 0, 0.9127]], "relaxed_in": "r²SCAN+rVV10", "starting_structure": "a calculated one, made by putting other elements into a structure from the Materials Project or the Crystallography Open Database and relaxing it with the learned potential PET-OMat"}, "ground_state": {"method": "r²SCAN+rVV10", "program": "dft", "energy_above_hull_meV_per_atom": 11, "magnetic_order": "none"}, "notes_on_the_results": {"notes": ["Spin–orbit coupling, which is left out, takes much of HSE06's gap, so the real masses may be far from these, and even several times lighter.", "With spin–orbit coupling HSE06 leaves little or no gap, so the real crystal may be a semimetal without these band edges."]}, "run_times": {"this_property": ["r²SCAN+rVV10 single point with band energies (10 atoms, 100 k-points, bands at 24 k-points): 19 s on 4 vCPUs (Intel Xeon).", "r²SCAN+rVV10 single point with band energies, 5 runs (10 atoms, 100 k-points): from 26 s (bands at 320 k-points) to 59 s (bands at 168 k-points) on 16 vCPUs, summing to 3.3 min.", "BoltzTraP2, band interpolation and Boltzmann transport (10 atoms, 3 bands, 635 irreducible k-points): 15 s on 4 vCPUs (AMD EPYC).", "Together these used 55 vCPU-minutes."]}}